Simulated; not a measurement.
{"formula": "Y8Pd2Au", "space_group": "C2/m", "property": "Bader charges", "method": {"name": "r²SCAN, with Bader's analysis of the density", "program": "our DFT code", "known_error": "In our tests on over 100 crystals, our DFT code's and VASP's mean charges of an element differed by 0.01 e in the median, and by about 0.3 e at most, in perchlorates, where our DFT code's match a calculation with all the electrons."}, "notes": ["Sites are numbered by element in the order of the structure's list, and are given only where an element's atoms differ by 0.05 e or more.", "A Bader charge is not an oxidation state: in a salt it's usually smaller, and in an alloy it also counts how the atoms share the space.", "Our own script averages the atoms' charges, and gives any maximum of the density on a bond between two like atoms of a non-metal or metalloid to those atoms.", "Electrons between the atoms, as in an electride, count as an atom's unless the density has a maximum there.", "The values leave out spin–orbit coupling."], "caution": "The crystal's structure or ground state is in some doubt; see the notes after the results.", "values": {"mean_charges_e": {"Y": 1.11, "Pd": -2.94, "Au": -2.96}, "charges_of_unlike_sites_e": {"Y1": 0.8, "Y2": 1.36, "Y3": 1.05, "Y4": 1.22}, "mean_basin_volumes_Å3": {"Y": 21.9, "Pd": 39.4, "Au": 44.2}}, "structure": {"cell": {"a": 17.877, "b": 5.144, "c": 6.775, "beta": 106.83}, "sites": [["Y", "4i", 0.0916, 0, 0.4577], ["Y", "4i", 0.1721, 0, 0.9879], ["Y", "4i", 0.2969, 0, 0.6658], ["Y", "4i", 0.4658, 0, 0.2133], ["Pd", "4i", 0.32, 0, 0.2729], ["Au", "2a", 0, 0, 0]], "relaxed_in": "r²SCAN", "starting_structure": "a calculated one from the Alexandria database"}, "ground_state": {"method": "r²SCAN", "program": "our DFT code", "energy_above_hull_meV_per_atom": 67, "magnetic_order": "ferromagnetic"}, "notes_on_the_results": {"notes": ["The remaining notes are on the crystal's structure and ground state.", "DFT often gives a metal weak moments that the real one lacks, so this one's may not be real."]}, "run_times": {"this_property": ["Our DFT code, r²SCAN single point with Bader charges (11 atoms, 320 k-points, spin-polarised): 85 s on 16 vCPUs (AMD EPYC)."]}}